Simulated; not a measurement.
{"formula": "NbW2Mo3", "space_group": "Cmmm", "property": "Bader charges", "method": {"name": "r²SCAN, with Bader's analysis of the density", "program": "our DFT code", "known_error": "In our tests on over 100 crystals, our DFT code's and VASP's mean charges of an element differed by 0.01 e in the median, and by about 0.3 e at most, in perchlorates, where our DFT code's match a calculation with all the electrons."}, "notes": ["A Bader charge is not an oxidation state: in a salt it's usually smaller, and in an alloy it also counts how the atoms share the space.", "Our own script averages the atoms' charges, and gives any maximum of the density on a bond between two like atoms of a non-metal or metalloid to those atoms.", "Electrons between the atoms, as in an electride, count as an atom's unless the density has a maximum there.", "The values leave out spin–orbit coupling."], "values": {"mean_charges_e": {"Nb": 0.74, "W": -0.3, "Mo": -0.04}, "mean_basin_volumes_Å3": {"Nb": 13.8, "W": 17.4, "Mo": 15.9}}, "structure": {"cell": {"a": 4.509, "b": 9.538, "c": 4.481}, "sites": [["Nb", "2a", 0, 0, 0], ["W", "4i", 0, 0.3315, 0], ["Mo", "2c", 0.5, 0, 0.5], ["Mo", "4j", 0, 0.168, 0.5]], "relaxed_in": "r²SCAN", "starting_structure": "a calculated one from the Alexandria database"}, "ground_state": {"method": "r²SCAN", "program": "our DFT code", "energy_above_hull_meV_per_atom": 23, "magnetic_order": "none"}, "run_times": {"this_property": ["Our DFT code, r²SCAN single point with Bader charges (6 atoms, 972 k-points): 28 s on 4 vCPUs (AMD EPYC)."]}}